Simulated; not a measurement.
{"formula": "YRhSi", "space_group": "Pnma", "property": "electric field gradients and quadrupole couplings", "method": {"name": "r²SCAN", "program": "dft", "known_error": "In our tests on 74 crystals, 83 quadrupole couplings of various elements lay typically 10% from the measured ones, and within 25% four times in five, though small ones can be far off."}, "notes": ["The gradients are for atoms at rest. Vzz is the tensor's principal value of largest size."], "caution": "Some of these results are doubtful; see the notes after them.", "values": {"sites": {"Y": {"Vzz_1e21_V_per_m2": 3.02, "asymmetry": 0.64}, "Rh": {"Vzz_1e21_V_per_m2": 4.85, "asymmetry": 0.36, "Vzz_axis": "towards a neighbouring Si"}, "Si": {"Vzz_1e21_V_per_m2": 1.67, "asymmetry": 0.15}}}, "structure": {"cell": {"a": 6.895, "b": 4.229, "c": 7.399}, "sites": [["Y", "4c", -0.0001, 0.25, 0.1907], ["Rh", "4c", 0.3477, 0.25, 0.9317], ["Si", "4c", 0.2025, 0.25, 0.6027]], "relaxed_in": "r²SCAN", "starting_structure": "a calculated one from the Materials Project"}, "ground_state": {"method": "r²SCAN", "program": "dft", "energy_above_hull_meV_per_atom": 0, "magnetic_order": "none"}, "notes_on_the_results": {"notes": ["By Löwdin's projections, Rh's d orbitals hold 8.36 electrons, and dxy + dx²−y² − (dxz + dyz)/2 − dz² is +0.09, with z along the axis of Vzz. These counts move charge from anions to cations, so they compare only between sites with like neighbours, and to about 0.03 electron. A positive imbalance makes Vzz more positive, but uneven p orbitals, which aren't counted, often outweigh it.", "At Y and Si, a coarser mesh of k-points may change the gradient by up to a quarter, or by 0.04 × 10²¹ V/m² where it is small."]}, "run_times": {"this_property": ["r²SCAN single point with electric field gradients (12 atoms, 910 k-points): 9 s on 16 vCPUs (AMD EPYC).", "r²SCAN single point with electric field gradients (12 atoms, 400 k-points): 12 s on 4 vCPUs (AMD EPYC).", "r²SCAN single point (12 atoms, 400 k-points): 18 s on 4 vCPUs (AMD EPYC).", "Together these used 4.4 vCPU-minutes."]}}